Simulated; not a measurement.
{"film": "amorphous SiOCN with 11% H", "guest": "Mo", "charge": "0", "method": "Plane-wave PAW DFT in our DFT code, at Γ, in fixed periodic cells with one added atom of the guest. Many starts were proposed by a learned potential, and r²SCAN found every structure here, with a cutoff of 330 eV, coarse grids and a held total spin. Energies are single points at those structures, with a free spin and the program's search for lower electronic states, in r²SCAN, r²SCAN+rVV10 and PBEsol at 570 eV, and in HSE06 and DD-PBE0 at 510 eV. (The cutoffs are smooth, and the program's warnings quote their upper ends, 10% higher.) Another method may prefer another site, spin or path than r²SCAN's. DD-PBE0 is PBE0 with 1/ε∞ of exact exchange, here 0.36. A full shell with a wide gap was tested for a magnetic state only in r²SCAN. There is no spin–orbit coupling, and no thermal or zero-point term. A cell's highest filled and lowest empty Kohn–Sham levels are given where they lie at the guest, shifted for its images, which can put them outside the gap.", "cells": "The film is modelled by 5 periodic cells, with no surface, which were chosen from 12 for a low energy and a wide gap. Each was built from chosen groups, with no dangling bond, by Wooten, Winer and Weaire's bond switching on our own rough springs, at a chosen 2.25 g/cm³, so its chemistry is assumed, and a deposited film has more defects. The learned potential PET-MAD-S 1.6 then relaxed each, with or without a brief anneal, and kept whichever of 40 or more local disturbances lowered it, and r²SCAN+rVV10 relaxed it to zero stress. This record uses 3 of them.", "check_against_measurements": "This film and charge haven't been checked. In the method's main check, which it missed, singly charged ions' barriers in SiO₂ and As₂Se₃ were about a quarter too low. Six looser comparisons were from 56% too low to 31% too high, and four disputed or doubtful measurements were missed by factors of 2 to 9.", "known_errors": "Cells' barriers scatter by a median 21% of their mean. A missed chain leaves a barrier too high, and a missed site too low. Searched twice as hard from another seed, 11 barriers under 2.8 eV moved by a mean of 7% (37% at worst). Higher ones are usually too high: 11 moved by a mean of 12% (39% at worst), mostly downwards. The RPA, at r²SCAN's structures, differed from 113 full shells' barriers by a mean of 4%, and VASP's r²SCAN from 14 barriers by 1%. In cells four times as large, 9 barriers at charge +1 moved by a mean of 1.4%, and 3 other saddles weren't found again. Real films have rarer and deeper traps, and other defects, than a few small cells do.", "film_alone": {"atoms_in_a_cell": {"Si": 40, "O": 40, "N": 18, "C": 10, "H": 14}, "density_g_per_cm3": 2.35, "r²SCAN_permittivity_at_Γ_as_a_median_of_three_cells": {"static": 4.79, "optical": 2.75}, "gap_at_Γ_eV": {"r²SCAN": 4.75, "r²SCAN+rVV10": 4.66, "PBEsol": 4.15, "HSE06": 5.63, "DD-PBE0": 7.36}}, "definitions": "A cell's barrier is the highest top on the lowest chain of hops found that takes the guest from its lowest site to a site at least 10 Å away, and counts from the lowest site. The search, in r²SCAN, pulled the guest from the low sites in many directions, ran elastic bands between some of them, converged the saddles that mattered, and relaxed to both sides of each. The other methods were run only at the first site and r²SCAN's one or two highest tops, so they can miss their own highest. It's that atom's own barrier, with no field and no other defect. The charge is the whole cell's, and the barrier has no correction for its images. The film's strain energy is that of its atoms as they stand, with the guest taken away, over the untouched film. Its lasting change compares the last site with the first, each emptied and relaxed. Two of the film's atoms count as bonded up to 0.33 Å over their covalent radii's sum, unless both are Si, Ge, B or P and they share two or more N, O or C neighbours. A bond is listed as broken or made only if their distance also changes by over 0.5 Å, and a metal's contacts with metals, Si or Ge aren't listed.", "mean_barrier_eV": {"r²SCAN": 2.81, "r²SCAN+rVV10": 2.77, "PBEsol": 2.59, "HSE06": 2.93, "DD-PBE0": 3.05}, "methods_spread_percent_of_r²SCAN's": 16, "methods_agree_on_the_cells'_order": true, "rates": {"about": "log₁₀ of the rate a second of such a move, from each method's mean barrier, with an assumed prefactor of 10¹³ a second, no field, and the film and the charge unchanged. An error of 0.2 eV is 1.5 powers of ten at 400 °C.", "100 °C": {"r²SCAN": -25.0, "r²SCAN+rVV10": -24.4, "PBEsol": -22.0, "HSE06": -26.6, "DD-PBE0": -28.2, "r²SCAN's_slowest_and_fastest_cells": [-31.8, -18.9]}, "400 °C": {"r²SCAN": -8.0, "r²SCAN+rVV10": -7.7, "PBEsol": -6.4, "HSE06": -8.9, "DD-PBE0": -9.8, "r²SCAN's_slowest_and_fastest_cells": [-11.8, -4.7]}}, "by_cell": {"cell 1": {"search": "149 pulls and 4 bands met 82 sites and 16 converged saddles, in 5,201 force calls, of which the last 3,872 gained little or nothing.", "barrier_eV": {"r²SCAN": 2.36, "r²SCAN+rVV10": 2.33, "PBEsol": 2.34, "HSE06": 2.39, "DD-PBE0": 2.4}, "r²SCAN": {"lowest_site": {"film's_bonds_changed": {"broken": {"N–H": 1}}, "neighbours_Å": "H 1.70, N 2.11, O 2.42", "guest's_Bader_charge_e": 1.06, "cell's_moment_μB": 4.0, "guest's_Hirshfeld_moment_μB": 3.55, "highest_filled_level": {"over_the_film's_valence_edge_eV": 1.74, "share_on_the_guest": 0.64}, "lowest_empty_level": {"over_the_film's_valence_edge_eV": 4.24, "share_on_the_guest": 0.46}, "film's_strain_energy_eV": 5.23, "atoms_within_3.6_Å_of_the_guest_xyz": "H -1.47 -0.55 -0.67; N -0.22 1.96 -0.75; O 0.35 -2.19 0.98; H 1.26 0.95 2.25; C 1.77 0.01 2.47; Si 0.72 -1.56 2.52; H 2.60 -0.12 1.76; Si -1.66 2.07 -1.70; Si 0.00 3.35 0.22; H -1.42 0.01 -3.08; O -0.37 3.05 1.79"}, "highest_top": {"distance_from_the_lowest_site_Å": 6.6, "film's_bonds_changed_since_then": "none", "neighbours_Å": "H 1.70, O 2.18, N 2.58, O 2.76, Si 2.81", "guest's_Bader_charge_e": 1.14, "cell's_moment_μB": 4.0, "guest's_Hirshfeld_moment_μB": 3.59, "lowest_empty_level": {"over_the_film's_valence_edge_eV": 3.47, "share_on_the_guest": 0.58}, "film's_strain_energy_eV": 6.54, "atoms_within_3.6_Å_of_the_guest_xyz": "H 0.22 -1.68 0.03; O 0.78 0.69 -1.91; N 0.50 0.83 2.40; H 1.43 0.88 1.98; O 0.14 2.73 0.41; Si -0.52 2.11 1.79; O -2.00 1.49 1.43; N 2.87 1.06 0.02; Si 2.40 1.16 -1.65; H 2.55 1.90 0.49; O -2.29 -0.70 2.48"}, "hops": [{"top_eV": 2.22, "neighbours_at_the_top_Å": "H 1.71, O 2.21, N 2.46", "next_site_eV": 1.56, "neighbours_there_Å": "H 1.72, N 2.22, O 2.35, N 2.51", "guest_moves_Å": 5.7, "film's_largest_move_Å": 6.3, "lesser_sites_passed": 4}, {"top_eV": 2.36, "neighbours_at_the_top_Å": "H 1.70, O 2.18, N 2.58, O 2.76, Si 2.81", "next_site_eV": 1.47, "neighbours_there_Å": "H 1.72, O 2.25, O 2.30, O 2.40, O 2.77", "guest_moves_Å": 3.5, "film's_largest_move_Å": 2.5}, {"top_eV": 1.72, "neighbours_at_the_top_Å": "H 1.72, O 2.31, O 2.51, O 2.52", "next_site_eV": 0.05, "neighbours_there_Å": "H 1.72, N 2.05, O 2.36", "guest_moves_Å": 4.6, "film's_largest_move_Å": 4.3}], "film's_bonds_changed_at_the_end": "none", "lasting_change_in_the_film_eV": 0.0}}, "cell 2": {"search": "194 pulls and 5 bands met 87 sites and 15 converged saddles, in 6,494 force calls, of which the last 3,733 gained little or nothing.", "barrier_eV": {"r²SCAN": 2.74, "r²SCAN+rVV10": 2.7, "PBEsol": 2.7, "HSE06": 2.89, "DD-PBE0": 2.95}, "r²SCAN": {"lowest_site": {"film's_bonds_changed": {"broken": {"N–H": 1}}, "neighbours_Å": "H 1.73, N 2.14, N 2.33, O 2.36", "guest's_Bader_charge_e": 1.13, "cell's_moment_μB": 4.0, "guest's_Hirshfeld_moment_μB": 3.52, "highest_filled_level": {"over_the_film's_valence_edge_eV": 1.83, "share_on_the_guest": 0.68}, "film's_strain_energy_eV": 5.6, "atoms_within_3.6_Å_of_the_guest_xyz": "H -1.58 -0.65 -0.24; N 0.93 0.16 -1.92; N -0.04 -0.40 2.30; O 1.72 1.62 0.02; H 0.84 0.08 2.53; H -1.57 -2.22 -0.06; Si 2.25 1.15 -1.50; H 1.07 -2.47 -1.82; Si -1.23 0.50 3.26; Si 0.18 -2.07 2.88; O 1.25 2.17 2.53; Si 2.22 2.52 1.27"}, "highest_top": {"distance_from_the_lowest_site_Å": 6.7, "film's_bonds_changed_since_then": "none", "neighbours_Å": "H 1.69, H 2.12, O 2.29, O 2.60", "guest's_Bader_charge_e": 1.14, "cell's_moment_μB": 4.0, "guest's_Hirshfeld_moment_μB": 3.53, "lowest_empty_level": {"over_the_film's_valence_edge_eV": 3.49, "share_on_the_guest": 0.51}, "film's_strain_energy_eV": 6.29, "atoms_within_3.6_Å_of_the_guest_xyz": "H -1.64 -0.38 0.09; H -1.44 0.51 -1.47; O 0.01 -0.68 2.19; H -1.06 -2.25 0.07; O 1.47 0.49 -2.09; C -1.04 1.35 -2.09; O -0.04 -2.05 -2.15; Si -0.12 0.81 2.99; H -1.59 2.13 1.64; N -1.56 1.42 2.35; C -0.67 -3.08 0.67; O -0.69 3.21 0.33; Si 0.01 -2.39 2.29; O 1.27 1.56 2.66; Si 0.33 0.83 -3.29; Si -0.91 3.04 -1.29"}, "hops": [{"top_eV": 2.28, "neighbours_at_the_top_Å": "H 1.69, O 2.31, O 2.49", "next_site_eV": 2.02, "neighbours_there_Å": "H 1.71, O 2.24, O 2.39, N 2.58", "guest_moves_Å": 3.1, "film's_largest_move_Å": 3.0, "lesser_sites_passed": 2}, {"top_eV": 2.33, "neighbours_at_the_top_Å": "H 1.69, H 2.21, N 2.33, O 2.63, O 2.76", "next_site_eV": 1.93, "neighbours_there_Å": "H 1.72, H 2.02, N 2.15, O 2.35", "guest_moves_Å": 1.9, "film's_largest_move_Å": 3.2, "lesser_sites_passed": 1}, {"top_eV": 2.74, "neighbours_at_the_top_Å": "H 1.69, H 2.12, O 2.29, O 2.60", "next_site_eV": 1.42, "neighbours_there_Å": "H 1.71, O 2.21, N 2.32, O 2.54", "guest_moves_Å": 4.0, "film's_largest_move_Å": 3.7, "lesser_sites_passed": 2}, {"top_eV": 2.05, "top_is": "a site with next to no barrier beside it", "neighbours_at_the_top_Å": "H 1.72, N 2.24, N 2.29, O 2.39", "next_site_eV": 2.05, "neighbours_there_Å": "H 1.72, N 2.24, N 2.29, O 2.39", "guest_moves_Å": 2.3, "film's_largest_move_Å": 4.2, "lesser_sites_passed": 1}], "film's_bonds_changed_at_the_end": "none", "lasting_change_in_the_film_eV": 0.0}}, "cell 3": {"search": "12 paths that a learned potential proposed, 327 pulls (18 of them drawing together atoms of the film that had lost a bond) and 16 bands met 166 sites and 37 converged saddles, in 14,689 force calls, of which the last 7,609 gained little or nothing.", "barrier_eV": {"r²SCAN": 3.32, "r²SCAN+rVV10": 3.3, "PBEsol": 2.72, "HSE06": 3.52, "DD-PBE0": 3.8}, "r²SCAN": {"lowest_site": {"film's_bonds_changed": {"broken": {"Si–C": 1}}, "neighbours_Å": "C 2.17, Si 2.51, O 2.54, N 2.64", "guest's_Bader_charge_e": 0.85, "cell's_moment_μB": 4.0, "guest's_Hirshfeld_moment_μB": 3.51, "highest_filled_level": {"over_the_film's_valence_edge_eV": 1.73, "share_on_the_guest": 0.78}, "lowest_empty_level": {"over_the_film's_valence_edge_eV": 4.42, "share_on_the_guest": 0.6}, "film's_strain_energy_eV": 2.68, "atoms_within_3.6_Å_of_the_guest_xyz": "C -1.28 -0.58 -1.65; Si -1.65 1.54 1.11; O 1.36 -0.82 -1.98; N 1.73 0.36 1.96; H -1.78 -1.53 -1.42; H -2.03 0.18 -1.83; Si -0.04 -0.71 -2.93; N 3.18 0.50 -0.33; Si 3.06 -0.40 1.12; O -1.71 0.96 2.71; O -0.13 -1.20 3.18; Si 2.86 -0.19 -1.85; O -1.18 3.13 0.75; O 2.74 -1.98 0.80"}, "highest_top": {"distance_from_the_lowest_site_Å": 4.6, "film's_bonds_changed_since_then": {"broken": {"Si–O": 1}, "made": {"Si–C": 1}}, "neighbours_Å": "H 1.77, O 1.98, Si 2.64", "guest's_Bader_charge_e": 1.03, "cell's_moment_μB": 4.0, "guest's_Hirshfeld_moment_μB": 3.13, "highest_filled_level": {"over_the_film's_valence_edge_eV": 1.56, "share_on_the_guest": 0.66}, "lowest_empty_level": {"over_the_film's_valence_edge_eV": 2.23, "share_on_the_guest": 0.3}, "film's_strain_energy_eV": 6.66, "atoms_within_3.6_Å_of_the_guest_xyz": "H -0.53 1.66 -0.31; O 1.81 -0.76 -0.28; N -1.93 1.23 -0.15; H 0.31 0.69 -2.40; Si 1.86 1.55 1.05; O -2.21 -0.63 -1.85; H 0.03 1.21 2.70; Si -3.04 -0.04 -0.60; Si 2.21 -1.65 -1.56; O 1.06 -1.37 -2.75; C 0.66 1.63 -2.81; O -1.71 -2.92 -0.17; N -3.14 -1.02 0.81; C 1.02 1.66 2.82; Si -2.36 2.23 1.13; N 2.44 2.55 -0.32; H -0.14 2.36 -2.68"}, "hops": [{"top_eV": 2.1, "neighbours_at_the_top_Å": "C 2.06, Si 2.65, O 2.77", "next_site_eV": 0.26, "neighbours_there_Å": "C 2.12, Si 2.51, O 2.65", "guest_moves_Å": 2.7, "film's_largest_move_Å": 3.0, "lesser_sites_passed": 1}, {"top_eV": 2.49, "neighbours_at_the_top_Å": "O 2.28, Si 2.37, N 2.40", "next_site_eV": 1.47, "neighbours_there_Å": "O 2.00, N 2.42, H 2.42, Si 2.51", "guest_moves_Å": 2.3, "film's_largest_move_Å": 2.1, "lesser_sites_passed": 1}, {"top_eV": 3.32, "neighbours_at_the_top_Å": "H 1.77, O 1.98, Si 2.64", "next_site_eV": 1.13, "neighbours_there_Å": "H 1.74, N 2.12, H 2.24, O 2.29, O 2.48", "guest_moves_Å": 0.8, "film's_largest_move_Å": 2.7}, {"top_eV": 2.45, "neighbours_at_the_top_Å": "H 1.71, O 2.25, O 2.59, N 2.75", "next_site_eV": 2.07, "neighbours_there_Å": "H 1.73, O 2.27, O 2.27, O 2.38", "guest_moves_Å": 3.4, "film's_largest_move_Å": 4.5, "lesser_sites_passed": 3}, {"top_eV": 2.87, "neighbours_at_the_top_Å": "H 1.69, H 1.97, N 2.14, O 2.78", "next_site_eV": 2.0, "neighbours_there_Å": "H 1.70, O 2.27, N 2.30, H 2.33", "guest_moves_Å": 4.1, "film's_largest_move_Å": 6.7, "lesser_sites_passed": 2}, {"top_eV": 2.42, "neighbours_at_the_top_Å": "H 1.69, O 2.23, O 2.68, N 2.78", "next_site_eV": 1.91, "neighbours_there_Å": "H 1.72, O 2.21, O 2.34, N 2.57", "guest_moves_Å": 1.8, "film's_largest_move_Å": 1.2}], "film's_bonds_changed_at_the_end": {"broken": {"N–H": 1}, "made": {"Si–C": 1}}, "lasting_change_in_the_film_eV": 2.27}}}, "doubts": ["Some of these results are doubtful; see the notes after them."], "notes_on_the_results": {"doubts": ["In cell 1 the guest leaves the film damaged, so a lower way probably exists, which may be a collective one.", "In cell 2 the guest leaves the film damaged, so a lower way probably exists, which may be a collective one.", "At the highest top in cell 3, the state in PBEsol has a moment of about 2 μB, but the structure was found with 4.", "At the highest top in cell 3, the program questions the state or energy in r²SCAN, r²SCAN+rVV10, PBEsol, HSE06 and DD-PBE0 (changed_orbitals).", "In cell 3 the guest leaves the film damaged, so a lower way probably exists, which may be a collective one."]}, "run_times": ["further relaxations at one charge, in r²SCAN at the searches' cutoff, in our DFT code, 3 runs (123 atoms): 1,640 to 3,347 s each on 16 vCPUs (AMD EPYC, AMD EPYC 9755, Intel Xeon).", "a stretch of the search for hops, in r²SCAN at the searches' cutoff, in our DFT code, 7 runs (123 atoms): 4 to 8,817 s each on 16 vCPUs (AMD EPYC, AMD EPYC 9R45, Intel Xeon, Intel Xeon 6975P-C).", "single points in r²SCAN, with the search for lower states, in our DFT code, 11 runs (122 to 123 atoms): 38 to 2,464 s each on 8 vCPUs (AMD EPYC, Intel Xeon).", "single points in r²SCAN, then r²SCAN+rVV10, then PBEsol, with the search for lower states, in our DFT code, 7 runs (123 atoms): 410 to 1,161 s each on 8 vCPUs (Intel Xeon).", "single points in HSE06, then DD-PBE0, with the search for lower states, in our DFT code, 3 runs (123 atoms): 739 to 1,920 s each on 16 vCPUs (AMD EPYC, Intel Xeon).", "relaxations of the film with the guest taken out, in r²SCAN at the searches' cutoff, in our DFT code, 3 runs (122 atoms): 1,240 to 1,560 s each on 4 vCPUs (Intel Xeon).", "single points in HSE06, then DD-PBE0, with the search for lower states, in our DFT code, 4 runs (123 atoms): 42 to 79 s each on one H100.", "searches for saddles and their ends with a learned potential, and not DFT, 2 runs (123 atoms): 835 to 897 s each on one shared H100.", "saddles from proposed paths, in r²SCAN at the searches' cutoff, in our DFT code (123 atoms): 22,137 s on 16 vCPUs (Intel Xeon).", "a stretch of the search for hops, in r²SCAN at the searches' cutoff, in our DFT code (123 atoms): 1,957 s on one H100.", "bands that could complete a lower chain, in r²SCAN at the searches' cutoff, in our DFT code (123 atoms): 109 s on one H100."]}